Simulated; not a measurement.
{"formula": "Ag6ZnIn", "space_group": "P4/mmm", "property": "orbital make-up of the electronic states", "method": {"name": "r²SCAN, with Löwdin's projections of the states", "program": "our DFT code", "known_error": "In our tests on 61 crystals, our DFT code and VASP agreed within 0.05 eV on a centre and 1 point on a share nine times in ten, but another choice of orbitals often changes a share by 10 to 60% of itself, and typically moves a centre by 0.1 eV, or by 0.3 for an early metal's d and 0.7 for a metal's p."}, "notes": ["Our DFT code projects the states on free atoms' orbitals, made orthogonal by Löwdin's method, and our own script averages over energy, so counts and shares are approximate.", "A shell's centre is the mean energy of the middle 80% of its filled states, over all its element's atoms, and its marks are the means around their 10% and 90% points. Its count includes its share of the bonds, so a formally empty shell has one too.", "In our tests against measurement (in arXiv:1505.05245 and arXiv:2007.11150), r²SCAN put the d states of Zn and Cd 1.6 to 3.2 eV too high.", "Energies are from the Fermi level, and states are counted down to −12 eV, or −17 for Zn 3d, In 5s and In 5p. A shell may have gaps between its marks, so its centre is a mean and needn't be a level. Weight in a distant band can pull a mark far out, and the centre too.", "Densities of states are of both spins, and are converged to about 5%, except beside narrow peaks and in dips. Those at the Fermi level are averaged over about 0.1 eV, so beside a steep edge they take in its tail.", "These states are calculated without spin–orbit coupling, which would split In 5p."], "caution": "Some of these results are doubtful; see the notes after them.", "values": {"filled_shells": {"Ag 4d": {"electrons_per_atom": 9.8, "centre_eV": -5.09, "lower_mark_eV": -6.3, "upper_mark_eV": -3.8}, "Zn 3d": {"electrons_per_atom": 10.0, "centre_eV": -7.72, "lower_mark_eV": -7.8, "upper_mark_eV": -7.1}, "In 5s": {"electrons_per_atom": 1.4, "centre_eV": -6.02, "lower_mark_eV": -8.5, "upper_mark_eV": -1.5}, "In 5p": {"electrons_per_atom": 2.7, "centre_eV": -3.31, "lower_mark_eV": -6.5, "upper_mark_eV": -0.5}}, "states_at_the_fermi_level_per_eV_per_atom": 0.27, "mean_states_per_eV_per_atom_in_ranges_from_the_fermi_level": {"−1.5 to 0 eV": 0.28, "−0.3 to 0 eV": 0.28, "0 to 0.3 eV": 0.25, "0 to 1.5 eV": 0.27}, "shares_at_the_fermi_level_percent": {"In 5p": 25, "Ag 4d": 12, "In 5s": 4, "the rest": 59}, "states_at_the_fermi_level_per_eV_per_atom_of_its_element": {"Ag 4d": 0.044, "Zn 3d": 0.004, "In 5s": 0.096, "In 5p": 0.54}}, "structure": {"cell": {"a": 5.835, "c": 4.095}, "sites": [["Ag", "2e", 0, 0.5, 0.5], ["Ag", "4j", 0.2427, 0.2427, 0], ["Zn", "1b", 0, 0, 0.5], ["In", "1d", 0.5, 0.5, 0.5]], "relaxed_in": "r²SCAN", "starting_structure": "a calculated one from the Alexandria database"}, "ground_state": {"method": "r²SCAN", "program": "our DFT code", "energy_above_hull_meV_per_atom": 18, "magnetic_order": "none"}, "notes_on_the_results": {"notes": ["Within 1.5 eV of the Fermi level the density of states, per eV and atom and averaged over about 0.1 eV, is highest (0.34) at −0.70 eV. Within 1.5 eV of the Fermi level it is lowest (0.23) at the lower end of that range.", "The rest of the states lies in shells that aren't named, such as most elements' outer s, or in no orbital, as between the atoms. At the Fermi level it is so large that the named shells are a poor description. Most metals' empty p shells aren't projected on, so their neighbours' counts and shares take in part of that weight.", "The remaining notes are on the crystal's structure and ground state.", "The crystal's relaxation began in space group Amm2 with 8 atoms in the primitive cell, and ended within 0.03 Å of the higher symmetry of space group P4/mmm."]}, "run_times": {"this_property": ["Our DFT code, r²SCAN single point with density of states (8 atoms, 324 k-points, 1,936-point k-mesh for the density of states): 23 s on 16 vCPUs (AMD EPYC)."]}}